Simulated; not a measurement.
{"formula": "CdS", "space_group": "P6_3mc", "property": "the elastic constants, and the bulk, shear and Young's moduli", "method": {"name": "small strains, starting from the crystal as relaxed in PBE+D3", "program": "our DFT code", "run_in": "PBE+D3", "as_run": ["Our DFT code strained the relaxed crystal, in PBE+D3."], "in_general": "The cell is strained slightly along each independent direction, its atoms are relaxed, and the elastic constants are read from the stresses, in the ground state's own method and magnetic order. The moduli are Hill's means for a dense polycrystal at 0 K. They say how a perfect crystal gives at first, and nothing of when it yields or breaks. Our DFT code, VASP or ABINIT gives the forces and stresses, and our own scripts fit the constants to them. Outside our DFT code they also relax the atoms, and they correct VASP's stress for its cutoff."}, "notes": ["Our DFT code strained the relaxed crystal, in PBE+D3."], "structure": {"cell": {"a": 4.144, "c": 6.744}, "sites": [["Cd", "2b", "1/3", "2/3", 0], ["S", "2b", "1/3", "2/3", 0.3766]], "relaxed_in": "PBE+D3", "starting_structure": "a measured one from the Crystallography Open Database"}, "values": {"bulk_modulus_in_GPa": 59, "shear_modulus_in_GPa": 16, "Young's_modulus_in_GPa": 43}, "notes_on_the_results": {"notes": ["Elastic constants in GPa (atoms relaxed under strains of about 1%, x along a and y in the plane of a and b): C₁₁ = 80.8, C₁₂ = 51.0, C₁₃ = 43.6, C₃₃ = 90.6, C₄₄ = 13.6.", "A polycrystal, by Hill's mean: bulk modulus 58.8 GPa, shear modulus 15.7 GPa, Young's modulus 43.2 GPa, Poisson's ratio 0.38."]}, "run_times": {"this_calculation": ["Our DFT code, PBE+D3 relaxation in a fixed cell for the elastic constants, 5 runs (4 atoms, 245 k-points, 3 steps): 6 to 45 s each on 4 vCPUs (Intel Xeon), summing to 85 s."]}}